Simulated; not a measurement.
{"formula": "Na2AgAsSe4", "space_group": "I-4", "property": "orbital make-up of the electronic states", "method": {"name": "r²SCAN+rVV10, with Löwdin's projections of the states", "program": "our DFT code", "known_error": "In our tests on 61 crystals, our DFT code and VASP agreed within 0.05 eV on a centre and 1 point on a share nine times in ten, but another choice of orbitals often changes a share by 10 to 60% of itself, and typically moves a centre by 0.1 eV, or by 0.3 for an early metal's d and 0.7 for a metal's p."}, "notes": ["Our DFT code projects the states on free atoms' orbitals, made orthogonal by Löwdin's method, and our own script averages over energy, so counts and shares are approximate.", "A shell's centre is the mean energy of the middle 80% of its filled states, over all its element's atoms, and its marks are the means around their 10% and 90% points. Its count includes its share of the bonds, so a formally empty shell has one too.", "Energies are from the valence-band top, and states are counted down to −12 eV, or −17 for As 4s, As 4p and Se 4p. A shell may have gaps between its marks, so its centre is a mean and needn't be a level. Weight in a distant band can pull a mark far out, and the centre too.", "The shares of the highest filled and the lowest empty state are means over any states that are degenerate with them. Those within 0.3 eV can differ, since a flatter band nearby can outweigh that state.", "The rest of the states lies in shells that aren't named, such as most elements' outer s, or in no orbital, as between the atoms. Most metals' empty p shells aren't projected on, so their neighbours' counts and shares take in part of that weight.", "These states are calculated without spin–orbit coupling, which would split Se 4p.", "The remaining notes are on the crystal's structure and ground state.", "r²SCAN+rVV10 puts Cu's and Ag's filled d levels too high, so such a compound's gap is typically 0.6 to 1.1 eV too narrow, and can close."], "caution": "The crystal's structure or ground state is in some doubt; see the notes after the results.", "structure": {"cell": {"a": 7.428, "c": 7.485}, "sites": [["Na", "2a", 0, 0, 0], ["Na", "2c", 0, 0.5, 0.25], ["Ag", "2b", 0, 0, 0.5], ["As", "2d", 0, 0.5, 0.75], ["Se", "8g", 0.1707, 0.3042, 0.5737]], "relaxed_in": "r²SCAN+rVV10", "starting_structure": "a calculated one from the Alexandria database"}, "values": {"filled_shells": {"Ag 4d": {"electrons_per_atom": 9.8, "centre_eV": -3.68, "lower_mark_eV": -4.6, "upper_mark_eV": -2.0}, "As 4s": {"electrons_per_atom": 1.5, "centre_eV": -12.76, "lower_mark_eV": -15.4, "upper_mark_eV": -9.0}, "As 4p": {"electrons_per_atom": 2.9, "centre_eV": null, "lower_mark_eV": null, "upper_mark_eV": -3.3}, "Se 4p": {"electrons_per_atom": 4.7, "centre_eV": -2.57, "lower_mark_eV": -5.4, "upper_mark_eV": -0.8}}, "shares_within_0.3_eV_of_the_valence_band_top_percent": {"Se 4p": 75, "Ag 4d": 18, "As 4s": 2, "As 4p": 1, "the rest": 4}, "shares_within_0.3_eV_of_the_conduction_band_bottom_percent": {"Se 4p": 67, "As 4s": 21, "Ag 4d": 3, "As 4p": 1, "the rest": 8}, "shares_of_the_highest_filled_state_percent": {"Se 4p": 75, "Ag 4d": 15, "As 4s": 6, "the rest": 4}, "shares_of_the_lowest_empty_state_percent": {"Se 4p": 69, "As 4s": 15, "Ag 4d": 11, "the rest": 6}}, "ground_state": {"method": "r²SCAN+rVV10", "program": "our DFT code", "energy_above_hull_meV_per_atom": 45, "magnetic_order": "none"}, "notes_on_the_results": {"notes": ["Part of As 4p lies far down, among the s bands, which pull its lower mark down to −13.1 eV, and can pull its centre too, which comes out at −6.29 eV, so neither is given as a value.", "The remaining notes are on the crystal's structure and ground state.", "The crystal's relaxation moved far from the starting structure."]}, "run_times": {"this_property": ["Our DFT code, r²SCAN+rVV10 single point with density of states (8 atoms, 6×6×6 k-mesh, 11×11×11 k-mesh for the density of states): 14 s on 16 vCPUs (AMD EPYC)."]}}